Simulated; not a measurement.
{"fragment": "Al(CH3)3", "formula": "AlC3H9", "covered_by": "I*, 8 in the cell, or 5.7 a nm²", "face": "Al₃Ta(110)", "about": "Part of a network of reactions for the thermal atomic layer deposition of Al3Ta on itself. The slab was cut from the crystal at rev-vdW-DF2's lattice (a = 3.846, c = 8.550 Å), and is 8.1 Å thick, with its lowest 57% of atoms held and Al outermost. In rev-vdW-DF2 it had the lowest surface energy of 23 endings of 9 low-index faces that aren't polar, each in its smallest cell, at chemical potentials midway between those of the film's equilibria with its two neighbouring solids. In rev-vdW-DF2's tests of this slab with Cl, CO and an adatom, a finer k-mesh than the energies' moved an energy of adsorption by up to 0.01 eV (0.7%), a wider cell (where the site was the same) by 0.01 eV (0.6%), and more held layers by 0.04 eV (2.3%), where the percentages are of those energies' mean size.", "method": "Plane-wave PAW DFT in our DFT code. rev-vdW-DF2 made the structures and vibrations, from starts that learned potentials proposed, and r²SCAN+rVV10, optB88-vdW and RPBE are single points on those structures. optB88-vdW is close kin to rev-vdW-DF2, so their agreement shows little. RPBE has no dispersion, so it binds large fragments too weakly, to the slab and to each other. A star marks what is adsorbed. Energies are electronic, with no zero-point energy unless they say so. PET-MAD ran with D3 dispersion. The slab is Al66Ta18, with its lowest 48 atoms held, in a cell of 1.40 nm² by 27.5 Å, with a dipole correction. Its k-mesh is 2×2 shifted for structures and 3×3 for energies, which are extrapolated from a Gaussian smearing of 0.2 eV. Each energy had a search for lower electronic states. rev-vdW-DF2's also tested for a magnet, and the other methods have spin only where it found one. In a bond or a structure the slab's atoms are marked (s) and the layer's (l), and z is from the slab's highest atom under the layer alone. Atoms count as bonded within 1.22 times the sum of their covalent radii plus 0.1 Å, and hollows of different stacking aren't told apart. Wavenumbers are with the slab held still, so by the reduced mass the stretch of a bond to one of its atoms is too low, by up to about half where that atom is much the lighter. The layer is held still too, so the stretch of a heavy atom's bond to one of its light atoms can be several times too low. The layer's copies are spectators, and whatever the equation names is added to them. Every structure has that same count, which stay whole on the slab but are arranged anew, and its energy is taken against the layer alone, as its own search arranged it, which needn't be the lowest way. What is added can squeeze the spectators into the rest of a small cell, which can cost more than on a wide face at this coverage. Only a metal atom that is added, bare or in a complex, may bond to spectators, and not if one of its ligands is their like. Any other bond to one counts as another species, and so as another step. Whether such a layer would form, or last at a process's temperature, isn't tested here.", "the_layer_alone_in_rev-vdW-DF2": {"copies_by_their_bonds": {"I to 2 Al": 4, "I to 2 Al and 1 Ta": 2, "I to 1 Al": 2}}, "known_errors": ["Against 9 binding energies of H, O and small molecules on Ru, Rh and Ir, derived from measurements, the mean absolute error was 0.33 eV (29% of the mean size) in rev-vdW-DF2, 0.49 (43%) in r²SCAN+rVV10, 0.33 (29%) in optB88-vdW and 0.29 (25%) in RPBE. In rev-vdW-DF2, all of them were too strong. RPBE's error is mostly that of NH₃ and two alkanes, which it binds too weakly or not at all. In rev-vdW-DF2, 7 differences between them of over 0.2 eV (0.61 on average) were 25% off, and 100% had the right sign. So rev-vdW-DF2 missed our pass mark (0.2 eV and 25%, with differences under 50% off and 85% right in sign). Trends between faces are barely tested. No measured case had a halogen, a precursor or a large ligand, or was on Mo or a compound.", "In all 26 whole reactions that were checked against tabulated enthalpies (of metal halides, carbonyls and RuO₄), all four methods put the way from the gaseous precursor to the film too far uphill, by a mean 1.6 to 1.9 eV a molecule (47% to 57% of the mean size). Their spread doesn't show this error, and how it's shared among the steps is unknown.", "That check is of clean faces. Among spectators only two values were checked, water's binding among O on Ru and CO's barrier to burning among O on Rh (with 0.44 of a layer, against the measured 0.5), and the mean absolute error was 0.18 eV (20% of the mean size) in rev-vdW-DF2, 0.33 (37%) in r²SCAN+rVV10, 0.18 (21%) in optB88-vdW and 0.27 (30%) in RPBE. These are too few for a pass.", "A lower arrangement may exist. A fragment that is no step's reactant has seldom had such a start.", "Of 161 random states and tops on covered faces, a search twice as long from another seed found one lower by over 0.1 eV for 29 (18%), by 1.12 eV at most, and only a higher one for 25. It found one for 1 of the 2 that had none.", "In 14 random cases with no spin in the narrower cells, VASP's r²SCAN+rVV10 gave the saddles' heights over their two ends within 0.008 eV of this program's on average (1.0% of their mean size), and 0.04 eV at worst."], "search": "The learned potential PET-MAD relaxed 56 starts, and then 48 changes to the lowest. The starts brought the free molecule down onto the layer or into a hole in it, or took its poses from the clean face, so a lower form may lie behind a barrier. Some were set aside, as one of the slab's atoms left its site (6 starts); it broke up (4 starts). Another learned potential relaxed the lowest again. DFT relaxed 5 of the proposed structures.", "reaction": "Al(CH3)3(g) → Al(CH3)3*", "its_energy_eV": {"covered": {"rev-vdW-DF2": -0.68, "r²SCAN+rVV10": -0.78, "optB88-vdW": -0.78, "RPBE": 0.43, "range": "1.21 eV, 181% of their mean size (0.10 eV without RPBE)", "signs": "differ, but only by RPBE's"}, "clean": {"rev-vdW-DF2": -1.18, "r²SCAN+rVV10": -1.39, "optB88-vdW": -1.12, "RPBE": -0.26}}, "rise_from_the_clean_face_eV": {"rev-vdW-DF2": 0.5, "r²SCAN+rVV10": 0.61, "optB88-vdW": 0.34, "RPBE": 0.69, "range": "0.35 eV, 65% of their mean size (0.27 eV without RPBE)", "signs": "agree"}, "entrance": {"about": "A rough estimate of what it costs to get through the layer. PET-MAD pressed the molecule through the layer onto the slab and lifted it off in several ways, and DFT relaxed only the highest point of the lowest one or two, with the height of its centre held and springs that keep its bonds from stretching far, which can raise it. A point whose layer then moved by over 0.8 Å is passed over, so the easiest way in may be lower. It lay 2.2 Å from the slab. That is no saddle, it includes any rearranging of the layer, and the factor has no entropy. The layer moved by up to 0.3 Å in that relaxation, so a point further in may lie higher.", "above_the_free_molecule_eV": {"r²SCAN+rVV10": 0.13, "optB88-vdW": 0.15, "RPBE": 1.68, "signs": "agree"}, "°C": [200, 300, 400], "log10_Boltzmann_factor": {"rev-vdW-DF2": [-2.1, -1.7, -1.5], "r²SCAN+rVV10": [-1.4, -1.1, -1.0], "optB88-vdW": [-1.6, -1.3, -1.1], "RPBE": [-17.9, -14.8, -12.6], "range": [16.5, 13.7, 11.6], "range_without_RPBE": [0.7, 0.6, 0.5]}}, "in_rev-vdW-DF2": {"bonded": "C to 1 Al; Al to a spectator's I", "bonded_on_the_clean_face": "Al to 2 Al and 1 Ta; C to 1 Al (×2)", "bonds_to_the_slab_Å": {"C6–Al(s)": [2.09]}, "own_bonds_Å": {"Al1–C2": 1.95, "Al1–C6": 2.25, "Al1–C10": 1.95}, "bader_charge_e": -0.02, "bader_charges_e": {"Al1": 2.22, "C2": -0.73, "C6": -0.9, "C10": -0.73}, "work_function_eV": {"the_layer_alone": 5.06, "with_it": 4.9}, "to_the_nearest_spectators_Å": ["Al1–I(l) 2.74", "H8–I(l) 2.99", "H9–I(l) 3.14"], "structure_Å": "Al1 0.00 0.00 4.04; C2 0.65 1.59 4.98; H3 0.57 2.51 4.39; H4 1.70 1.47 5.28; H5 0.06 1.74 5.90; C6 1.11 -0.29 2.11; H7 0.38 -1.11 2.18; H8 2.09 -0.51 2.55; H9 0.78 0.75 2.17; C10 -0.40 -1.68 4.96; H11 -1.09 -1.48 5.79; H12 0.52 -2.12 5.39; H13 -0.86 -2.45 4.32; Al(s) 1.19 -0.27 0.02; I(l) -2.21 0.68 2.57; I(l) 5.05 -0.78 2.23; I(l) 2.88 3.09 2.19"}, "notes": ["Al(CH3)3* is bound differently on the clean face (Al to 2 Al and 1 Ta; C to 1 Al (×2)), so the two faces' values are of unlike states."], "doubts": ["Some of these results are doubtful; see the notes after them."], "notes_on_the_results": {"doubts": ["On PET-MAD 6 of 56 starts of Al(CH3)3* broke up, so it may split where it reaches the slab, as most of those starts put it in a ready hole in the layer. Its state is only the lowest that stayed whole.", "In rev-vdW-DF2 2 of 5 starts of Al(CH3)3* on the clean face didn't stay as they were. The lowest of those became Al(CH3)2* + CH3*, 0.03 eV above the given state, which may be short-lived."]}, "run_times": ["a search for a fragment's layers with the learned potential PET-MAD (102 atoms): 1,970 s on 16 vCPUs (AMD EPYC).", "anneals by molecular dynamics, and relaxations with a learned potential, and not DFT (92 atoms): 148 s on one shared H100.", "relaxations with a learned potential, and not DFT, 2 runs (92 to 105 atoms): 1 to 3 s each on one shared H100.", "rev-vdW-DF2 relaxation of a slab in our DFT code, 10 runs (92 to 105 atoms): 88 to 1,330 s each on 16 vCPUs (AMD EPYC, Intel Xeon).", "rev-vdW-DF2 single point on a slab in our DFT code, with a search for lower electronic states, 5 runs (92 to 105 atoms): 44 to 439 s each on 16 vCPUs (AMD EPYC, Intel Xeon).", "a search for a fragment's poses with the learned potential PET-MAD (97 atoms): 1,366 s on 16 vCPUs (Intel Xeon).", "a search for a fragment's poses among spectators with the learned potential PET-MAD (105 atoms): 873 s on 16 vCPUs (Intel Xeon).", "r²SCAN+rVV10 single point on a slab in our DFT code, with a search for lower electronic states, 3 runs (92 to 105 atoms): 137 to 334 s each on 16 vCPUs (AMD EPYC, Intel Xeon).", "optB88-vdW single point on a slab in our DFT code, with a search for lower electronic states, 3 runs (92 to 105 atoms): 118 to 270 s each on 16 vCPUs (AMD EPYC, Intel Xeon).", "RPBE single point on a slab in our DFT code, with a search for lower electronic states, 3 runs (92 to 105 atoms): 39 to 122 s each on 16 vCPUs (AMD EPYC, Intel Xeon).", "rev-vdW-DF2 force constants of an adsorbate by finite differences in our DFT code, 3 runs (105 atoms): 746 to 1,260 s each on 16 vCPUs (Intel Xeon).", "rev-vdW-DF2 relaxation with a molecule's height held in our DFT code, with the learned potential PET-MAD choosing the steps, 2 runs (105 atoms): 124 to 469 s each on 16 vCPUs (AMD EPYC, Intel Xeon)."]}